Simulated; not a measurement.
{"formula": "Pt2InSn", "space_group": "Pmmn", "property": "relaxed structure and formation energy", "method": {"name": "r²SCAN", "program": "our DFT code", "known_error": "On alloys and other crystals with few anions or none in our tests, it missed measured formation enthalpies by 0.05 eV per atom and volumes by 1.5% on average. Its competing phases and elements may have used any of our builds. Put on one zero, their energies agreed within 0.13 meV per atom in nine of ten, but about one magnetic run in fifty ended in another state."}, "notes": ["A learned potential took the relaxation's first steps, and DFT finished it. No distortion of lower symmetry was looked for, except any that an order of spins or orbitals brings, so the crystal may be unstable against one.", "The values with spin–orbit coupling rest on a further run, with no atom moved. All the others leave it out. In our tests on six compounds, our DFT code and VASP differed by 0.01 eV per atom on average in the coupling's effect on the formation energy.", "The hull is built from a list of measured and predicted phases of these elements, in the same method. Most of those were relaxed by a learned potential and then loosely by DFT, which in a few left the potential's cell as it was.", "In our tests the cohesive energies of 22 transition metals missed by 0.4 eV per atom on average, and a compound carries its elements' errors in proportion.", "The states at the Fermi level are averaged over about 0.1 eV.", "The formation energy is relative to fcc Pt, tetragonal In and grey Sn.", "Our list of phases has no other structure of this formula, so none was compared.", "r²SCAN puts grey tin, the reference for Sn, about 0.1 eV per atom too far below white tin, the metal (against the real difference in Mehl et al., arXiv:2010.07168). So a metal's formation energy can be about 0.1 eV too high for each Sn atom, as our fit to measured intermetallics also finds, with a wide scatter. That changes its energy above the hull only where elemental Sn is a competing phase."], "structure": {"origin_choice": 2, "cell": {"a": 4.109, "b": 5.518, "c": 7.162}, "sites": [["Pt", "4e", 0.25, 0.5015, 0.2427], ["In", "2a", 0.25, 0.25, 0.5781], ["Sn", "2b", 0.25, 0.75, 0.9132]], "relaxed_in": "r²SCAN", "before_relaxation": {"source": "a calculated one from the Alexandria database", "space_group": "P2_1/m", "cell": {"a": 4.187, "b": 5.545, "c": 7.18, "beta": 90.58}, "sites": [["Pt", "4f", 0.2503, 0.0014, 0.2425], ["In", "2e", 0.7534, 0.25, 0.4186], ["Sn", "2e", 0.2523, 0.25, 0.9105]]}}, "values": {"formation_energy_eV_per_atom": -0.626, "energy_above_hull_meV_per_atom": 0, "cohesive_energy_eV_per_atom": 4.88, "band_gap_eV": 0.0, "states_at_fermi_level_per_eV_per_atom": 0.34, "unenhanced_sommerfeld_coefficient_mJ_per_K2_per_mol_of_atoms": 0.8, "density_g_per_cm3": 12.76, "volume_Å3_per_atom": 20.3, "magnetic_order": "none", "formation_energy_with_spin_orbit_eV_per_atom": -0.591, "band_gap_with_spin_orbit_eV": 0.0, "states_at_fermi_level_with_spin_orbit_per_eV_per_atom": 0.35, "dimensions_of_bonding": 3, "is_polar": false, "nearest_neighbours_Å": {"Pt–Sn": 2.72, "Pt–In": 2.77}, "neighbours": {"Pt": "3 Sn (2 at 2.72 and 1 at 2.73 Å), 2 Pt at 2.74 and 2.78 Å and 3 In (1 at 2.77 and 2 at 2.78 Å)", "In": "6 Pt (2 at 2.77 and 4 at 2.78 Å)", "Sn": "6 Pt (4 at 2.72 and 2 at 2.73 Å)"}, "shortest_distances_of_other_pairs_Å": {"In–In": 3.62, "In–Sn": 3.66, "Sn–Sn": 3.66}, "lowest_mixture_of_other_formulas": [{"formula": "Pt3In2Sn", "space_group": "Cmcm", "share_of_atoms": 0.75, "formation_energy_eV_per_atom": -0.633, "structure_is_by_analogy": true}, {"formula": "PtSn", "space_group": "P6_3/mmc", "share_of_atoms": 0.25, "formation_energy_eV_per_atom": -0.607, "structure_is_from": "the Materials Project"}], "energy_above_that_mixture_meV_per_atom": 0}, "notes_on_the_results": {"notes": ["The crystal's relaxation began in space group P2_1/m with 8 atoms in the primitive cell, and ended within 0.03 Å of the higher symmetry of space group Pmmn.", "The relaxed crystal is itself among the listed phases, one from Alexandria.", "No lower state came from starting with parallel spins."]}, "run_times": {"relaxation_and_ground_state": ["The learned potential PET-MAD, first guess at the structure, which DFT may not use (8 atoms): 12 s on 4 vCPUs (AMD EPYC).", "Our DFT code, r²SCAN single point, 4 runs (8 atoms): from 11 s (60 k-points, spin-polarised) to 19 s (200 k-points, spin-polarised, light settings) on 4 vCPUs (AMD EPYC), summing to 58 s.", "Our DFT code, r²SCAN relaxation, 2 runs (8 atoms, 6 steps): 14 s (224 k-points) and 31 s (540 k-points) on 16 vCPUs (AMD EPYC).", "Our DFT code, r²SCAN single point with band energies (8 atoms, 280 k-points, bands at 391 k-points): 13 s on 16 vCPUs (AMD EPYC).", "Our DFT code, r²SCAN single point with density of states (8 atoms, 120 k-points, 960-point k-mesh for the density of states): 17 s on 16 vCPUs (AMD EPYC).", "Our DFT code, r²SCAN+SOC single point with density of states (8 atoms, 120 k-points, 960-point k-mesh for the density of states): 42 s on 16 vCPUs (AMD EPYC).", "Together these used 36 vCPU-minutes."]}}